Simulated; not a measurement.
{"formula": "K2ScUSe4", "space_group": "P2/m", "property": "band gap", "method": {"name": "HSE06, without phonons or spin–orbit coupling", "program": "dft", "known_error": "We have no test on such magnets, and in our tests on four magnetic dioxides of actinides HSE06 missed the measured gap by 0.3 eV on average."}, "notes": ["Whether the gap is direct is judged in the zone of the magnetic cell, which is 4 times as large as the crystal's primitive cell and folds its bands.", "HSE06 with spin–orbit coupling isn't set up here for magnets.", "Spin–orbit coupling, which is left out, splits a partly filled f shell, and may change this gap markedly.", "The remaining notes are on the crystal's structure and ground state.", "A partly filled 5f shell has several states in r²SCAN, and a calculation can end in one that is up to 0.1 eV per atom above the lowest, with another gap and another ranking of the magnetic orders.", "The ground state's moments on uranium are the spins alone, without the orbital moments that spin–orbit coupling brings. The real moments on uranium, and their order, may be quite different, or they may vanish.", "r²SCAN puts the filled 5f levels of uranium too high and the empty ones too low, which can close a gap.", "r²SCAN+rVV10 can give a metal moments that are too large, or that the real one lacks, and can choose the wrong order."], "caution": "The crystal's structure or ground state is in some doubt; see the notes after the results.", "values": {"band_gap_eV": 0.69, "gap_type": "indirect", "least_direct_gap_eV": 0.74, "band_gap_with_spin_orbit_eV": null}, "structure": {"cell": {"a": 7.166, "b": 4.147, "c": 7.914, "beta": 107.52}, "sites": [["K", "1a", 0, 0, 0], ["K", "1e", 0.5, 0.5, 0], ["Sc", "1f", 0, 0.5, 0.5], ["U", "1g", 0.5, 0, 0.5], ["Se", "2m", 0.2191, 0, 0.7008], ["Se", "2n", 0.2469, 0.5, 0.2912]], "relaxed_in": "r²SCAN+rVV10", "starting_structure": "a calculated one from the Alexandria database"}, "ground_state": {"method": "r²SCAN+rVV10", "program": "dft", "energy_above_hull_meV_per_atom": 20, "band_gap_eV": 0.0, "band_gap_with_spin_orbit_eV": 0.0, "magnetic_order": "antiferromagnetic", "kind_of_order_is_decided_in_this_method": false}, "notes_on_the_results": {"notes": ["The structure was relaxed as a metal's, since r²SCAN+rVV10 leaves it no gap.", "The remaining notes are on the crystal's structure and ground state.", "The magnetic order is undecided, since the lowest states are too close to rank with confidence.", "The ground state's bands, in r²SCAN+rVV10, touch or overlap only slightly, and that functional can close a real gap.", "Spin–orbit coupling takes the ground state's density of states at the Fermi level from 0.07 to 0.09 per eV per atom."]}, "run_times": {"this_property": ["HSE06 single point with band energies, 3 runs (32 atoms, 8 k-points, bands at 5 k-points, spin-polarised): 47 to 75 min each on 32 vCPUs, summing to 2.9 h.", "PBEsol+U single point, with its SCF unconverged, 2 runs (32 atoms, 6 k-points, spin-polarised): 11 to 20 min each on 4 vCPUs (Intel Xeon).", "PBEsol+U single point (32 atoms, 6 k-points, spin-polarised): 9.9 min on 16 vCPUs (Intel Xeon).", "PBEsol+U search for the lowest filling of the orbitals, with its SCF unconverged (32 atoms, 6 k-points, spin-polarised, light settings): 9.4 min on 4 vCPUs (Intel Xeon).", "Together these used 98 vCPU-hours."]}}